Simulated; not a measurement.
{"material": "amorphous SiO₂/largely crystalline HfO₂ with an oxide layer of 50% La and 50% Ra", "family": "dipole layers between amorphous silica and largely crystalline hafnia", "design": {"dopant": "La", "codopant": "Ra", "share": 50}, "added_cations_1e14_per_cm2": {"La": 3.63, "Ra": 3.63}, "method": "Learned potentials made this structure. NEP89 quenched the two films, and PET-MAD relaxed them, and then, with every mass set to 25 u, melted the middle of the stack at 5000 K, held it at 3200 K for 4.5 ps, cooled it to 1400 K in 9 ps and then to 100 K, and relaxed it. r²SCAN at 500 eV (PAW, Γ point, dipole correction) then relaxed it for up to 12 steps, towards 0.12 eV/Å. Atoms tagged 0 stayed where the potentials put them, and those tagged 2 moved as one body. The undoped stacks' and crystalline oxides' values were calculated beforehand in the DFT code, with the same PAW files. A threshold shift is the vacuum step of a blank, which is the same stack with a layer of HfO₂, less this stack's.", "check_against_measurements": "This method missed its check: for six elements, differences between mean shifts were 0.32 V off, where 0.25 was allowed and predicting no change gives 0.44. That supports a large change's direction, and not its size. The other quantities are unchecked. No measured shift was compared for Ra.", "limits": "There is no silicon channel, gate metal or fixed charge, and the layer was put at the interface by hand. The potentials have no explicit long-range electrostatics. PET-MAD's energies favour large dipoles more than r²SCAN's do, so it probably exaggerates differences between layers. The slab's free faces can set its gap. The melt's height is fixed by an assumed volume for each oxide, which the added thickness mostly repeats.", "note": "This is one small glass. Its step scatters from glass to glass by 0.6 to 1.2 V, depending on the layer, so only the mean of many is a prediction. A state's shares are as the DFT code divides it among the atoms, and another division would give other shares.", "zero_of_the_shifts": "The blank only adds HfO₂ to HfO₂, which should shift nothing, yet its vacuum step lies 0.26 ± 0.05 V from that of the stack with no layer, for an unknown cause. So the zero of these shifts is unsure by about that much, and those from the blank were mostly more negative than the measured ones.", "threshold_shift_of_all_cells_V": {"mean": -1.103, "standard_error": 0.084, "cells": 127, "mean_from_the_stack_with_no_layer": -0.842}, "r2SCAN": {"vacuum_step_hafnia_less_silica_eV": -1.548, "slab_gap_eV": 3.164, "highest_filled_state_shares": {"O": 0.93, "Si": 0.05, "Hf": 0.0, "La": 0.0, "Ra": 0.02}, "lowest_empty_state_shares": {"O": 0.41, "Si": 0.0, "Hf": 0.59, "La": 0.0, "Ra": 0.0}, "threshold_shift_V": 0.159, "largest_force_left_eV_per_angstrom": 0.044, "dopants": {"La": {"effective_coordination_number": 4.99, "oxygen_bond_angstrom": 2.39, "share_of_its_oxygens_on_Si": 0.48, "share_of_its_oxygens_on_Hf": 0.61}, "Ra": {"effective_coordination_number": 6.41, "oxygen_bond_angstrom": 2.782, "share_of_its_oxygens_on_Si": 0.42, "share_of_its_oxygens_on_Hf": 0.65}}, "Si_O_Si_bridges": 39, "oxygens_on_one_Si": 17, "O_O_bonds": 0}, "structure_from_the_learned_potentials": {"cell_angstrom": [10.5, 10.5, 30.0], "elements": "O O O Si O O Si Si O O O O O O Si O O Si Si O O O Si O O Si Si Si Si O O O Si Si O O O O O O O O O Si O Si O O O O O O Si Si Si O Si O Si O Si O O Si O Si Si O O O O O O O Hf O O O Hf O O O Hf O O O O Hf Hf Hf O Hf Hf Hf O Hf Hf O Hf O Hf Hf O O O Hf Hf O O O O O Hf O O O Hf O O O Hf Hf O Hf O Hf Hf O O O O O O O O O Hf O O O O O O O O La O O O Ra O O O La O Ra La O La Ra O Ra", "tags": "001010111011001110000110000011110101011110001100110011000111111100001100212122211211121222112121112111212212211112122212222121111112221122221212111111111111111111", "positions_angstrom": [[1.993, 1.491, 8.929], [4.124, 2.274, 7.532], [0.809, 4.11, 15.511], [9.264, 4.665, 6.007], [0.206, 10.018, 11.956], [5.684, 2.677, 5.5], [4.708, 9.048, 9.302], [4.738, 3.761, 10.898], [0.469, 2.68, 11.375], [8.797, 4.752, 7.562], [8.202, 5.845, 13.378], [1.019, 5.838, 9.786], [2.145, 7.383, 7.992], [10.11, 0.345, 8.684], [6.188, 6.17, 9.936], [3.491, 3.621, 15.719], [3.546, 3.373, 9.835], [0.971, 0.713, 7.921], [4.201, 2.12, 5.926], [4.209, 0.537, 5.564], [8.827, 8.846, 6.017], [6.114, 2.946, 10.613], [8.616, 10.442, 9.299], [0.707, 1.694, 6.638], [6.186, 9.282, 5.996], [2.077, 8.446, 6.759], [9.853, 7.606, 6.327], [4.667, 9.713, 6.385], [7.079, 1.848, 11.424], [1.939, 1.93, 14.32], [7.411, 6.557, 10.931], [6.749, 5.023, 8.923], [0.854, 7.152, 8.956], [8.679, 6.223, 11.899], [7.365, 2.613, 7.631], [4.977, 5.395, 10.718], [4.688, 10.034, 7.973], [8.125, 5.602, 16.031], [9.718, 7.469, 11.967], [0.84, 8.419, 10.031], [6.206, 1.27, 12.618], [10.065, 7.369, 7.953], [2.804, 2.816, 5.353], [7.881, 3.848, 8.549], [3.927, 9.618, 10.497], [9.522, 3.33, 11.169], [1.689, 9.894, 7.364], [1.978, 3.761, 7.63], [8.84, 9.145, 10.225], [5.542, 7.634, 9.309], [3.549, 8.567, 6.084], [7.71, 10.076, 8.02], [1.995, 3.054, 15.572], [10.165, 8.786, 11.09], [2.926, 2.761, 8.499], [8.186, 3.61, 5.334], [1.425, 3.113, 6.244], [7.714, 0.907, 10.239], [6.186, 8.786, 15.48], [7.02, 7.537, 14.817], [7.265, 5.906, 14.675], [9.562, 4.926, 11.522], [8.358, 2.639, 12.085], [3.382, 8.516, 14.207], [9.304, 6.249, 5.591], [7.235, 2.443, 6.009], [7.643, 9.903, 6.41], [7.726, 0.898, 5.718], [8.871, 3.291, 9.673], [4.058, 3.455, 12.315], [0.268, 4.088, 5.674], [0.856, 7.983, 5.775], [8.279, 4.83, 24.613], [7.02, 8.642, 20.086], [1.735, 3.078, 24.237], [7.797, 2.856, 18.381], [8.277, 1.331, 24.609], [0.263, 10.079, 22.852], [9.65, 8.328, 23.138], [4.174, 1.306, 21.015], [3.776, 7.296, 18.396], [0.261, 3.08, 22.85], [2.118, 0.21, 15.469], [0.686, 7.021, 17.679], [2.717, 8.592, 15.763], [2.986, 10.085, 22.654], [4.267, 8.491, 20.922], [1.736, 10.078, 24.239], [1.736, 6.577, 24.233], [6.986, 6.578, 24.241], [4.938, 8.963, 14.491], [4.572, 1.22, 17.67], [4.402, 8.33, 23.136], [8.274, 10.178, 20.559], [3.03, 8.33, 24.605], [0.217, 1.064, 18.117], [5.391, 8.661, 18.874], [7.174, 10.052, 15.766], [6.982, 3.078, 24.238], [9.452, 8.522, 21.021], [8.634, 3.02, 20.286], [7.435, 6.388, 20.525], [0.587, 1.329, 24.665], [6.975, 4.371, 20.516], [3.03, 4.828, 24.604], [9.649, 1.328, 23.138], [2.141, 8.272, 17.741], [5.838, 8.332, 24.666], [5.512, 3.077, 22.848], [5.669, 6.584, 19.638], [9.554, 1.313, 21.031], [4.364, 4.683, 21.05], [7.62, 1.15, 17.197], [2.988, 6.58, 22.65], [1.744, 1.959, 16.864], [5.514, 6.58, 22.851], [4.397, 1.328, 23.138], [0.589, 4.831, 24.663], [1.52, 0.742, 19.629], [8.237, 10.079, 22.655], [6.985, 10.079, 24.238], [9.648, 4.829, 23.138], [8.28, 8.328, 24.611], [5.532, 2.878, 20.558], [0.589, 8.326, 24.664], [3.713, 6.517, 20.398], [2.854, 10.086, 20.522], [8.954, 0.043, 18.605], [2.143, 5.625, 19.741], [3.723, 9.977, 18.609], [5.882, 8.189, 16.992], [8.236, 6.579, 22.655], [0.264, 6.578, 22.844], [5.837, 4.828, 24.663], [7.031, 1.552, 20.627], [9.587, 4.748, 21.019], [4.401, 4.828, 23.134], [5.836, 1.328, 24.664], [2.983, 3.074, 22.651], [3.028, 1.33, 24.614], [4.513, 2.865, 18.823], [8.234, 3.082, 22.654], [1.806, 8.495, 19.828], [5.516, 10.08, 22.845], [9.443, 1.675, 16.53], [0.18, 6.727, 20.059], [6.049, 4.862, 14.647], [6.014, 2.138, 16.506], [8.536, 6.367, 18.965], [1.898, 5.389, 12.087], [3.936, 0.667, 15.882], [10.296, 2.932, 18.924], [3.095, 7.22, 13.408], [5.139, 2.538, 14.227], [6.137, 0.137, 18.316], [1.959, 3.206, 20.364], [9.578, 4.104, 16.958], [0.953, 9.932, 17.046], [1.927, 0.842, 11.725], [9.006, 8.123, 16.848], [2.627, 9.909, 13.656], [5.285, 5.045, 17.226]]}, "structure_after_r2SCAN": {"cell_angstrom": [10.5, 10.5, 30.0], "elements": "O O O Si O O Si Si O O O O O O Si O O Si Si O O O Si O O Si Si Si Si O O O Si Si O O O O O O O O O Si O Si O O O O O O Si Si Si O Si O Si O Si O O Si O Si Si O O O O O O O Hf O O O Hf O O O Hf O O O O Hf Hf Hf O Hf Hf Hf O Hf Hf O Hf O Hf Hf O O O Hf Hf O O O O O Hf O O O Hf O O O Hf Hf O Hf O Hf Hf O O O O O O O O O Hf O O O O O O O O La O O O Ra O O O La O Ra La O La Ra O Ra", "tags": "001010111011001110000110000011110101011110001100110011000111111100001100212122211211121222112121112111212212211112122212222121111112221122221212111111111111111111", "positions_angstrom": [[1.993, 1.491, 8.929], [4.124, 2.274, 7.532], [0.718, 4.179, 15.387], [9.264, 4.665, 6.007], [0.165, 10.038, 11.934], [5.684, 2.677, 5.5], [4.719, 9.052, 9.309], [4.731, 3.749, 10.882], [0.461, 2.705, 11.346], [8.797, 4.752, 7.562], [8.213, 5.838, 13.375], [0.985, 5.812, 9.738], [2.145, 7.383, 7.992], [10.11, 0.345, 8.684], [6.186, 6.164, 9.949], [3.378, 3.628, 15.632], [3.554, 3.4, 9.804], [0.971, 0.713, 7.921], [4.201, 2.12, 5.926], [4.209, 0.537, 5.564], [8.827, 8.846, 6.017], [6.103, 2.929, 10.601], [8.616, 10.437, 9.3], [0.707, 1.694, 6.638], [6.186, 9.282, 5.996], [2.077, 8.446, 6.759], [9.853, 7.606, 6.327], [4.667, 9.713, 6.385], [7.079, 1.848, 11.424], [1.837, 1.961, 14.218], [7.406, 6.558, 10.941], [6.755, 5.022, 8.93], [0.854, 7.152, 8.956], [8.681, 6.23, 11.896], [7.365, 2.613, 7.631], [4.989, 5.376, 10.735], [4.688, 10.034, 7.973], [7.914, 5.611, 15.994], [9.712, 7.484, 11.981], [0.84, 8.406, 10.039], [6.206, 1.271, 12.614], [10.065, 7.369, 7.953], [2.804, 2.816, 5.353], [7.881, 3.848, 8.549], [3.935, 9.637, 10.492], [9.514, 3.352, 11.153], [1.689, 9.894, 7.364], [1.978, 3.761, 7.63], [8.835, 9.124, 10.2], [5.533, 7.624, 9.322], [3.549, 8.567, 6.084], [7.71, 10.076, 8.02], [1.877, 3.087, 15.464], [10.155, 8.787, 11.082], [2.926, 2.761, 8.499], [8.186, 3.61, 5.334], [1.425, 3.113, 6.244], [7.724, 0.901, 10.247], [6.132, 8.806, 15.394], [6.92, 7.561, 14.674], [7.156, 5.921, 14.58], [9.566, 4.943, 11.503], [8.346, 2.67, 12.066], [3.328, 8.575, 14.173], [9.304, 6.249, 5.591], [7.235, 2.443, 6.009], [7.643, 9.903, 6.41], [7.726, 0.898, 5.718], [8.877, 3.282, 9.654], [4.006, 3.399, 12.265], [0.268, 4.088, 5.674], [0.856, 7.983, 5.775], [8.13, 4.907, 24.527], [6.877, 8.7, 20.043], [1.585, 3.154, 24.151], [7.67, 2.88, 18.299], [8.127, 1.407, 24.523], [0.114, 10.155, 22.766], [9.5, 8.404, 23.052], [4.044, 1.382, 20.937], [3.666, 7.367, 18.309], [0.112, 3.156, 22.764], [2.0, 0.256, 15.396], [0.621, 7.079, 17.61], [2.634, 8.674, 15.709], [2.837, 10.162, 22.568], [4.139, 8.557, 20.847], [1.586, 10.155, 24.153], [1.586, 6.653, 24.147], [6.837, 6.654, 24.155], [4.868, 9.067, 14.456], [4.499, 1.288, 17.589], [4.252, 8.407, 23.05], [8.128, 10.247, 20.457], [2.88, 8.407, 24.519], [0.094, 1.12, 18.028], [5.299, 8.696, 18.76], [7.134, 10.059, 15.694], [6.833, 3.154, 24.152], [9.316, 8.602, 20.952], [8.508, 3.086, 20.176], [7.334, 6.46, 20.41], [0.437, 1.406, 24.579], [6.855, 4.442, 20.414], [2.88, 4.904, 24.518], [9.5, 1.405, 23.052], [2.032, 8.362, 17.684], [5.689, 8.408, 24.58], [5.362, 3.154, 22.762], [5.568, 6.632, 19.526], [9.417, 1.38, 20.943], [4.241, 4.756, 20.971], [7.528, 1.152, 17.101], [2.839, 6.656, 22.564], [1.582, 2.007, 16.746], [5.364, 6.656, 22.765], [4.247, 1.404, 23.052], [0.439, 4.908, 24.577], [1.416, 0.806, 19.519], [8.088, 10.155, 22.568], [6.835, 10.155, 24.152], [9.498, 4.905, 23.052], [8.13, 8.405, 24.525], [5.404, 2.975, 20.464], [0.439, 8.402, 24.578], [3.613, 6.588, 20.301], [2.757, 10.182, 20.421], [8.844, 0.071, 18.51], [2.02, 5.73, 19.691], [3.64, 10.045, 18.533], [5.835, 8.186, 16.899], [8.087, 6.655, 22.569], [0.114, 6.654, 22.758], [5.688, 4.905, 24.576], [6.896, 1.626, 20.543], [9.445, 4.84, 20.933], [4.251, 4.905, 23.048], [5.686, 1.404, 24.578], [2.833, 3.15, 22.564], [2.879, 1.406, 24.527], [4.417, 2.934, 18.723], [8.084, 3.158, 22.568], [1.687, 8.589, 19.747], [5.366, 10.156, 22.759], [9.325, 1.734, 16.438], [0.064, 6.819, 19.964], [5.94, 4.889, 14.468], [5.93, 2.158, 16.42], [8.444, 6.468, 18.863], [1.882, 5.393, 12.088], [3.802, 0.724, 15.843], [10.166, 2.996, 18.812], [3.082, 7.238, 13.433], [5.069, 2.559, 14.174], [6.048, 0.166, 18.239], [1.811, 3.294, 20.276], [9.459, 4.138, 16.83], [0.821, 9.979, 16.958], [1.89, 0.889, 11.702], [8.95, 8.123, 16.658], [2.567, 9.947, 13.591], [5.13, 5.136, 17.084]]}, "run_times": ["melt and quench of 2 cells with the learned potential PET-MAD, 64 runs (162 atoms): 2,928 to 5,736 s each on 4 vCPUs (AMD EPYC, Intel Xeon).", "r²SCAN relaxation, 128 runs (162 atoms): 255 to 2,929 s each on 16 vCPUs (AMD EPYC, Intel Xeon).", "HSE06 single point, 4 runs (162 atoms): 498 to 577 s each on 16 vCPUs (AMD EPYC)."]}